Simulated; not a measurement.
{"formula": "CsU2(PO4)3", "space_group": "P2_1/c", "property": "electric field gradients and quadrupole couplings", "method": {"name": "r²SCAN+U (U = 1 eV on uranium)", "program": "dft", "known_error": "In our tests on 74 crystals, none a known magnet or with a U, 83 quadrupole couplings lay typically 10% from the measured ones, but small ones can be far off, and in four salts with nearly degenerate d orbitals Fe's Mössbauer splittings were mostly 1.6 to 3 times too large."}, "notes": ["The gradients are for atoms at rest. Vzz is the tensor's principal value of largest size. A coupling is the size of eQVzz/h, for the isotope's tabulated quadrupole moment Q (Stone, IAEA, INDC(NDS)-0833, 2021). A site's number counts its element's sites in the structure's order.", "Spin–orbit coupling is left out, which can move the gradients at and beside U. In our tests it moved some heavy elements' by next to nothing, and Bi's in Bi₂Se₃ by over half.", "The gradients are those of the magnetic state, whose order, uneven filling of the orbitals or slight distortion can give a site a gradient or an asymmetry that the structure's symmetry forbids. Where it makes a site's atoms differ, the largest is given. An NQR line leaves out the hyperfine field of that order, which would split it.", "The remaining notes are on the crystal's structure and ground state.", "The ground state's moments on uranium are the spins alone, without the orbital moments that spin–orbit coupling brings. The real moments on uranium, and their order, may be quite different, or they may vanish.", "In our tests on UO₂, CeO₂ and CeF₃, the gap in r²SCAN+U was about 1 to 3 eV too narrow (against the measured gaps in Chen and Kaltsoyannis, J. Phys. Chem. C 126, 11426, 2022; Lukens et al., Chemical Science, 2023; and Itoh et al., Journal of Luminescence, 2009).", "With spin–orbit coupling a gap in r²SCAN+U is usually too narrow, so it needn't be nearer the real one than the gap without.", "r²SCAN+U can choose the wrong magnetic order, or give one to a crystal that really has none."], "caution": "Some of these results are doubtful; see the notes after them.", "structure": {"cell": {"a": 9.243, "b": 8.662, "c": 17.736, "beta": 120.59}, "sites": [["Cs", "4e", 0.1683, 0.0084, 0.4127], ["U", "4e", 0.1582, 0.0007, 0.9087], ["U", "4e", 0.4605, 0.5271, 0.2085], ["P", "4e", 0.1912, 0.2329, 0.7397], ["P", "4e", 0.2036, 0.7013, 0.6043], ["P", "4e", 0.5028, 0.7086, 0.4081], ["O", "4e", 0.0333, 0.1817, 0.1711], ["O", "4e", 0.0448, 0.6713, 0.6091], ["O", "4e", 0.147, 0.1347, 0.7972], ["O", "4e", 0.1963, 0.5987, 0.5319], ["O", "4e", 0.2181, 0.6281, 0.0853], ["O", "4e", 0.253, 0.1258, 0.6931], ["O", "4e", 0.3275, 0.148, 0.2955], ["O", "4e", 0.3362, 0.6765, 0.4046], ["O", "4e", 0.3514, 0.17, 0.9994], ["O", "4e", 0.3641, 0.6716, 0.6944], ["O", "4e", 0.4838, 0.1186, 0.6083], ["O", "4e", 0.4866, 0.1111, 0.1612]], "relaxed_in": "r²SCAN+U (U = 1 eV on uranium)", "starting_structure": "a measured one from the Crystallography Open Database"}, "values": {"sites": {"Cs": {"Vzz_1e21_V_per_m2": 3.36, "asymmetry": 0.63, "isotope": "133Cs", "quadrupole_coupling_size_MHz": 0.279, "highest_NQR_line_MHz": 0.057}, "U1": {"Vzz_1e21_V_per_m2": null}, "U2": {"Vzz_1e21_V_per_m2": null}, "P1": {"Vzz_1e21_V_per_m2": 0.45, "asymmetry": 0.22}, "P2": {"Vzz_1e21_V_per_m2": -1.21, "asymmetry": 0.34}, "P3": {"Vzz_1e21_V_per_m2": -0.49, "asymmetry": 0.96}, "O1": {"Vzz_1e21_V_per_m2": 8.82, "asymmetry": 0.09, "Vzz_axis": "towards a neighbouring P", "isotope": "17O", "quadrupole_coupling_size_MHz": 5.46, "highest_NQR_line_MHz": 1.64}, "O2": {"Vzz_1e21_V_per_m2": 8.67, "asymmetry": 0.14, "Vzz_axis": "towards a neighbouring P", "isotope": "17O", "quadrupole_coupling_size_MHz": 5.37, "highest_NQR_line_MHz": 1.6}, "O3": {"Vzz_1e21_V_per_m2": 8.89, "asymmetry": 0.11, "Vzz_axis": "towards a neighbouring P", "isotope": "17O", "quadrupole_coupling_size_MHz": 5.5, "highest_NQR_line_MHz": 1.65}, "O4": {"Vzz_1e21_V_per_m2": 8.89, "asymmetry": 0.06, "Vzz_axis": "towards a neighbouring P", "isotope": "17O", "quadrupole_coupling_size_MHz": 5.5, "highest_NQR_line_MHz": 1.65}, "O5": {"Vzz_1e21_V_per_m2": 7.57, "asymmetry": 0.18, "Vzz_axis": "towards a neighbouring P", "isotope": "17O", "quadrupole_coupling_size_MHz": 4.68, "highest_NQR_line_MHz": 1.4}, "O6": {"Vzz_1e21_V_per_m2": 8.59, "asymmetry": 0.06, "Vzz_axis": "towards a neighbouring P", "isotope": "17O", "quadrupole_coupling_size_MHz": 5.31, "highest_NQR_line_MHz": 1.59}, "O7": {"Vzz_1e21_V_per_m2": 8.27, "asymmetry": 0.16, "Vzz_axis": "towards a neighbouring P", "isotope": "17O", "quadrupole_coupling_size_MHz": 5.12, "highest_NQR_line_MHz": 1.53}, "O8": {"Vzz_1e21_V_per_m2": 8.79, "asymmetry": 0.14, "Vzz_axis": "towards a neighbouring P", "isotope": "17O", "quadrupole_coupling_size_MHz": 5.44, "highest_NQR_line_MHz": 1.63}, "O9": {"Vzz_1e21_V_per_m2": 8.75, "asymmetry": 0.07, "Vzz_axis": "towards a neighbouring P", "isotope": "17O", "quadrupole_coupling_size_MHz": 5.42, "highest_NQR_line_MHz": 1.62}, "O10": {"Vzz_1e21_V_per_m2": 8.34, "asymmetry": 0.48, "Vzz_axis": "towards a neighbouring P", "isotope": "17O", "quadrupole_coupling_size_MHz": 5.16, "highest_NQR_line_MHz": 1.49}, "O11": {"Vzz_1e21_V_per_m2": 8.62, "asymmetry": 0.1, "Vzz_axis": "towards a neighbouring P", "isotope": "17O", "quadrupole_coupling_size_MHz": 5.33, "highest_NQR_line_MHz": 1.6}, "O12": {"Vzz_1e21_V_per_m2": 9.15, "asymmetry": 0.12, "Vzz_axis": "towards a neighbouring P", "isotope": "17O", "quadrupole_coupling_size_MHz": 5.66, "highest_NQR_line_MHz": 1.69}}}, "ground_state": {"method": "r²SCAN+U", "program": "dft", "energy_above_hull_meV_per_atom": 0, "magnetic_order": "ferromagnetic", "kind_of_order_is_decided_in_this_method": false}, "notes_on_the_results": {"notes": ["In 10²¹ V/m², Vzz comes out as −15.0 (asymmetry 0.83) at U1 and +16.3 (asymmetry 0.20) at U2. That isn't given as a value, since the f shell may be partly filled, and this calculation can't be relied on for which of its orbitals are filled.", "By Löwdin's projections, O12's p orbital along the axis of Vzz holds 1.52 electrons, and the two across it 1.76 each on average; O3's p orbital along the axis of Vzz holds 1.53 electrons, and the two across it 1.76 each on average; O4's p orbital along the axis of Vzz holds 1.52 electrons, and the two across it 1.76 each on average. These counts move charge from anions to cations, so they compare only between sites with like neighbours, and to about 0.03 electron. In our tests such counts followed large changes of a gradient, but not always those of about 10%.", "Where the asymmetry is near 1, Vzz's sign and axis say little.", "The remaining notes are on the crystal's structure and ground state.", "The magnetic order is undecided, since the lowest states are too close to rank with confidence.", "The electrons with a U may settle in several states, and this is the lowest that a search found in this cell.", "The ground state's band edges weren't searched for again with spin–orbit coupling, so its gap with that may be too wide."]}, "run_times": {"this_property": ["r²SCAN+U single point with electric field gradients (72 atoms, 36 k-points, spin-polarised): 9.5 min on 16 vCPUs (Intel Xeon).", "r²SCAN+U single point (72 atoms, 36 k-points, spin-polarised): 11 min on 16 vCPUs (Intel Xeon).", "Together these used 5.4 vCPU-hours."]}}